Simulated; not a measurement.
{"formula": "RbAlO2", "space_group": "Fd-3m", "property": "band gap under pressure", "method": {"name": "r²SCAN, from cells of slightly less and more volume with the shape and atoms relaxed, at 0 K", "program": "dft", "known_error": "In our tests of r²SCAN on nine mostly stiff crystals without moments, the gap's dE/d ln V was on average 1.0 eV from the measured one and its dE/dP 7 meV per GPa, though a soft crystal's error per GPa can be many times that."}, "notes": ["The remaining notes are on the crystal's structure and ground state.", "A real form can lie above another if it is made at high pressure or temperature. DFT can also misrank two forms, as r²SCAN puts rutile above anatase, and hcp Co above bcc.", "The gap in r²SCAN is typically 20 to 30% too narrow, by our tests."], "caution": "The crystal's structure or ground state is in some doubt; see the notes after the results.", "values": {"gap_slope_with_pressure_meV_per_GPa": 55.7, "gap_slope_with_log_volume_eV": -5.62, "least_direct_gap_slope_with_log_volume_eV": -5.63, "hydrostatic_bulk_modulus_GPa": 101}, "structure": {"origin_choice": 2, "cell": {"a": 8.024}, "sites": [["Rb", "8a", 0.125, 0.125, 0.125], ["Al", "8b", 0.375, 0.375, 0.375], ["O", "16d", 0.5, 0.5, 0.5]], "relaxed_in": "r²SCAN", "starting_structure": "a calculated one from the Materials Project"}, "ground_state": {"method": "r²SCAN", "program": "dft", "energy_above_hull_meV_per_atom": 22, "band_gap_eV": 4.26, "magnetic_order": "none"}, "notes_on_the_results": {"notes": ["With 2% less and more volume (steps of 0.02 in ln V), and the shape and atoms relaxed, the pressure changes by +2.10 and −1.94 GPa, which is a bulk modulus of 101 GPa.", "The r²SCAN gap changes by +114 meV when squeezed and by −111 meV when stretched, so dE/d ln V is −5.62 eV and dE/dP is 55.7 meV per GPa.", "The gap stays direct, so the least direct gap has nearly the same slope.", "The remaining notes are on the crystal's structure and ground state.", "The crystal lies 22 meV per atom above another structure of this formula, one from OQMD in space group Pbca."]}, "run_times": {"this_property": ["r²SCAN relaxation in a fixed cell, 3 runs (8 atoms, 7×7×7 k-mesh, 1 step): 9 s each on 4 vCPUs (AMD EPYC), summing to 27 s.", "r²SCAN single point with band energies, 3 runs (8 atoms, 4×4×4 k-mesh, bands at 23 k-points): 6 to 7 s each on 4 vCPUs (AMD EPYC), summing to 19 s.", "Together these used 3.1 vCPU-minutes."]}}